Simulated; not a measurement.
{"formula": "La4N3S", "space_group": "R-3m", "property": "optical response and colour of a metal", "method": {"name": "r²SCAN", "program": "dft", "known_error": "In our tests on 21 metals, its reflectance near 633 nm missed the measured one by 4 percentage points in the median, but by 19 to 28 in copper, TiN and AuAl₂, and in an earlier test by 38 in VN."}, "notes": ["The spectrum is that of independent particles, without local fields or spin–orbit coupling. The free electrons' damping isn't calculated, but taken as 0.1 eV. The transitions between bands are smeared by 0.1 eV, and their lifetimes, which would smooth peaks and dips, are left out.", "A reflectance is a flat surface's at normal incidence, and the colour is that of its mirror reflection in daylight. They and ε are means over polarisations. The film is free-standing and has that mean ε, and the sunlight is AM1.5G. The sphere is far smaller than the wavelength, and a value for a range is a mean over photon energy.", "r²SCAN misplaces the f levels of La, so the transitions from or to them are unreliable.", "The lowest plasmon is taken as the first energy at which ε₁ rises through zero with an ε₂ under 2, or under 5 if that zero is sharp. The strongest peak of energy loss can lie far higher."], "values": {"unscreened_plasma_energy_of_free_electrons_eV": 2.86, "least_unscreened_plasma_energy_over_polarisations_eV": 1.0, "polarisation_of_plasmon_and_onset": "across c", "lowest_plasmon_eV": 1.36, "interband_onset_eV": 0.39, "width_of_clear_window_above_plasmon_eV": 0.86, "reflectance_percent": {"450 nm": 25, "550 nm": 21, "633 nm": 14, "650 nm": 13}, "permittivity_at_633_nm": {"ε1": 4.9, "ε2": 0.3}, "interband_ε2": {"0.5 eV": 14, "0.75 eV": 21, "1 eV": 5.8, "1.25 eV": 1.8, "1.5 eV": 0.42, "2 eV": 0.23, "3 eV": 4.3, "5 eV": 6.4}, "colour_CIELAB": {"L*": 52, "a*": -7, "b*": -8, "C*": 11}, "sunlight_absorbed_by_an_opaque_piece_percent": 66, "daylight_through_a_10_nm_film_percent": 80, "width_of_hyperbolic_range_eV": 0.23, "absorption_of_a_small_sphere_in_water_um2_per_um3": {"400 to 700 nm": 5.3, "700 to 1350 nm": 19}, "mean_interband_ε2_from_800_to_2500_nm": 9.2}, "structure": {"cell": {"a": 3.811, "c": 38.597}, "sites": [["La", "6c", 0, 0, 0.1146], ["La", "6c", 0, 0, 0.3711], ["N", "3a", 0, 0, 0], ["N", "6c", 0, 0, 0.2515], ["S", "3b", 0, 0, 0.5]], "relaxed_in": "r²SCAN", "starting_structure": "a guess, made by putting other elements into another crystal's structure, and relaxing or resizing it with learned potentials"}, "ground_state": {"method": "r²SCAN", "program": "dft", "energy_above_hull_meV_per_atom": 0, "magnetic_order": "none"}, "notes_on_the_results": {"notes": ["The free electrons' plasma energy is 2.86 eV (3.4 across c and 1.0 along c). The plasmon is given for light polarised across c, where the crystal conducts best. With the transitions between bands, the lowest plasmon lies at 1.36 eV, where that polarisation's ε₁ rises through zero and ε₂, with the free electrons' part, is 0.85. By axis, the lowest plasmons are: 1.36 eV across c and 1.58 eV (a zero at 0.14 eV is too damped) along c.", "Up to 8 eV, the mean ε₂ of the transitions between bands has a local peak of 25 at 0.7 eV. For light polarised across c, the ε₂ of the transitions between bands first reaches 1 at 0.39 eV. It stays under 1 from the plasmon up to 2.22 eV, which is a clear window of 0.86 eV.", "At 633 nm, depending on the polarisation, it reflects 16% across c and 12% along c, a contrast of 4 points.", "Between 0.5 and 5 eV, a small sphere of it in water absorbs with its most prominent peak at 1.16 eV, where its cross-section for each volume is 49 μm² per μm³ and ε is −3.1 + 1.7i for the polarisation that absorbs most. The sphere's plasmon needs ε₁ near −3.5 and a small ε₂.", "From 0.3 eV, the lowest energy that is looked at, to 0.53 eV the crystal is hyperbolic: ε₁ is negative for one polarisation and positive for another, and in both larger in size than ε₂. The loss matters least at 0.40 eV, where ε is −57 + 18i across c and 47 + 14i along c. Its upper end is set by the positive ε₁, and just beyond it ε is 45 + 46i along c."]}, "run_times": {"this_property": ["r²SCAN single point with independent-particle optics (8 atoms, 432 k-points, 95 empty bands): 55 min on 4 vCPUs (AMD EPYC)."]}}